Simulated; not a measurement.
{"formula": "Bi6ZnO8(SO4)2", "space_group": "C2", "property": "second-order optical susceptibility", "method": {"name": "r²SCAN perturbation theory to third order, for the electrons at low frequency with the ions held", "program": "The DFT code, with our own scripts for the figures over directions", "known_error": "In our tests on 17 crystals with gaps over 1.5 eV in r²SCAN, a main entry was typically 15% from the one measured with infrared light and at worst 3 times it, in NaNO₂, and small entries were far rougher."}, "notes": ["The response has local fields but no excitons, and keeps r²SCAN's own gap, which is about 3.5 eV on its k-mesh, though a mesh can miss the band edges.", "d is half of χ⁽²⁾, in Voigt's notation with x along a, y along b and z normal to both. Symmetry, and Kleinman's at low frequency, gives the entries that aren't listed, and all change sign in the inverted crystal.", "A powder's d is Kurtz and Perry's root mean square over orientations, which ignores phase matching. The largest d is a size, without its sign.", "Miller's ratio is the powder's d over the cube of the mean linear susceptibility.", "r²SCAN can make the gap of an oxide of Zn far too narrow and the electrons' response too large, as in our tests it made ZnO's d₃₃ three times what Zu et al. (arXiv:2304.14532) measured.", "Where a cation has a lone pair, as Pb, Bi and Sn can, r²SCAN can greatly overstate the polar distortion, as it did in PbTiO₃ and Sn₂P₂S₆.", "The tests that give the known error had no compound of Bi.", "The values leave out spin–orbit coupling.", "The remaining notes are on the crystal's structure and ground state.", "With spin–orbit coupling a gap in r²SCAN is usually too narrow, so it needn't be nearer the real one than the gap without."], "structure": {"cell": {"a": 15.268, "b": 5.613, "c": 11.163, "beta": 130.96}, "sites": [["Bi", "4c", 0.0208, 0, 0.6933], ["Bi", "4c", 0.1546, 0.5049, 0.6464], ["Bi", "4c", 0.16, 0.5799, 0.9946], ["Zn", "2a", 0, 0.0087, 0], ["S", "4c", 0.1507, 0.4595, 0.2906], ["O", "2b", 0, 0.2734, 0.5], ["O", "2b", 0, 0.7549, 0.5], ["O", "4c", 0.0696, 0.4878, 0.3207], ["O", "4c", 0.0909, 0.9307, 0.9482], ["O", "4c", 0.1167, 0.2433, 0.1903], ["O", "4c", 0.1381, 0.6706, 0.199], ["O", "4c", 0.163, 0.7319, 0.8139], ["O", "4c", 0.1727, 0.2353, 0.8168], ["O", "4c", 0.2288, 0.9341, 0.5624]], "relaxed_in": "r²SCAN", "starting_structure": "a guess, made by putting other elements into another crystal's structure, and relaxing or resizing it with learned potentials"}, "values": {"powder_d_pm_per_V": 1.01, "largest_d_with_pump_and_harmonic_polarised_alike_pm_per_V": 1.64, "light_polarised_for_that_d": "at θ = 43° from z and φ = 98° from x", "d_pm_per_V": {"d23": -1.17, "d22": -0.99, "d16": 0.86, "d14": 0.28}, "refractive_indices_for_light_polarised": {"at θ = 86° from z and φ = 0° from x": 1.981, "along b": 2.09, "at θ = 4° from z and φ = 180° from x": 2.157}, "miller_ratio_pm_per_V": 0.028}, "ground_state": {"method": "r²SCAN", "program": "dft", "energy_above_hull_meV_per_atom": 0, "magnetic_order": "none"}, "notes_on_the_results": {"notes": ["The remaining notes are on the crystal's structure and ground state.", "Without spin–orbit coupling, a wide gap in r²SCAN of an oxide of Bi is typically within about 10% of the measured edge of absorption."]}, "run_times": {"this_property": ["r²SCAN DFPT Raman tensors and χ⁽²⁾ with their ground state (25 atoms, 18 k-points, 32-point k-mesh for the density and further k-points of its own for the field's response): 2.9 min on 16 vCPUs (Intel Xeon)."]}}